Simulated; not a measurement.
{"material": "amorphous SiO₂/largely crystalline HfO₂ with an oxide layer of 75% Yb and 25% Mg", "family": "dipole layers between amorphous silica and largely crystalline hafnia", "design": {"dopant": "Mg", "codopant": "Yb", "share": 75}, "added_cations_1e14_per_cm2": {"Mg": 1.81, "Yb": 5.44}, "method": "Learned potentials made this structure. NEP89 quenched the two films, and PET-MAD relaxed them, and then, with every mass set to 25 u, melted the middle of the stack at 5000 K, held it at 3200 K for 4.5 ps, cooled it to 1400 K in 9 ps and then to 100 K, and relaxed it. r²SCAN in VASP at 420 eV (PAW, Γ point, dipole correction) then relaxed it for up to 12 steps, towards 0.12 eV/Å. Atoms tagged 0 stayed where the potentials put them, and those tagged 2 moved as one body. A threshold shift is the vacuum step of a blank, which is the same stack with a layer of HfO₂, less this stack's. The learned potential is poor for open 4f shells, so it melted Lu in place of Yb, and only the DFT relaxation tells the two apart. There Yb is trivalent, with its 4f electrons held in the core, so their levels are left out of the gap. Our DFT code has no PAW file of Eu, Gd or Yb with 4f in the core, so VASP calculated these cells. The undoped ones are our DFT code's.", "check_against_measurements": "This method missed its check: for six elements, differences between mean shifts were 0.32 V off, where 0.25 was allowed and predicting no change gives 0.44. That supports a large change's direction, and not its size. The other quantities are unchecked. No measured shift was compared for Yb.", "limits": "There is no silicon channel, gate metal or fixed charge, and the layer was put at the interface by hand. The potentials have no explicit long-range electrostatics. PET-MAD's energies favour large dipoles more than r²SCAN's do, so it probably exaggerates differences between layers. The slab's free faces can set its gap. The melt's height is fixed by an assumed volume for each oxide, which the added thickness mostly repeats.", "note": "This is one small glass. Its step scatters from glass to glass by 0.6 to 1.2 V, depending on the layer, so only the mean of many is a prediction. A state's shares are of its weight inside VASP's PAW spheres, and another division would give other shares.", "zero_of_the_shifts": "The blank only adds HfO₂ to HfO₂, which should shift nothing, yet its vacuum step lies 0.26 ± 0.05 V from that of the stack with no layer, for an unknown cause. So the zero of these shifts is unsure by about that much, and those from the blank were mostly more negative than the measured ones.", "threshold_shift_of_all_cells_V": {"mean": -0.277, "standard_error": 0.067, "cells": 126, "mean_from_the_stack_with_no_layer": -0.003}, "r2SCAN": {"vacuum_step_hafnia_less_silica_eV": -0.93, "slab_gap_eV": 4.154, "highest_filled_state_shares": {"O": 0.92, "Si": 0.0, "Hf": 0.06, "Yb": 0.02, "Mg": 0.0}, "lowest_empty_state_shares": {"O": 0.16, "Si": 0.0, "Hf": 0.84, "Yb": 0.0, "Mg": 0.0}, "threshold_shift_V": -0.16, "largest_force_left_eV_per_angstrom": 0.345, "dopants": {"Mg": {"effective_coordination_number": 4.2, "oxygen_bond_angstrom": 2.012, "share_of_its_oxygens_on_Si": 0.22, "share_of_its_oxygens_on_Hf": 0.78}, "Yb": {"effective_coordination_number": 5.47, "oxygen_bond_angstrom": 2.182, "share_of_its_oxygens_on_Si": 0.5, "share_of_its_oxygens_on_Hf": 0.5}}, "Si_O_Si_bridges": 43, "oxygens_on_one_Si": 10, "O_O_bonds": 0}, "structure_from_the_learned_potentials": {"cell_angstrom": [10.5, 10.5, 29.0], "elements": "O O O Si O O Si Si O O O O O O Si O O Si Si O O O Si O O Si Si Si Si O O O Si Si O O O O O O O O O Si O Si O O O O O O Si Si Si O Si O Si O Si O O Si O Si Si O O O O O O O Hf Hf O O O Hf O O O Hf O Hf Hf O O O O Hf O Hf O O Hf O Hf O Hf O O Hf O Hf O O O O O O Hf O O O O Hf Hf Hf O O O O O Hf O Hf O O O Hf Hf Hf O O Hf O Hf O O O O O Yb Yb O Yb O O O O Yb O O O Mg Yb O O Mg O Yb", "tags": "0101010001001100011110011111000000101000011100110011001110000000111100112121111221111222211111112111122221221222211122112221111212112112212211211111111111111111111", "positions_angstrom": [[1.491, 1.993, 8.959], [2.178, 4.035, 10.439], [9.067, 2.102, 5.453], [4.534, 9.02, 11.85], [9.126, 8.83, 7.611], [1.565, 5.971, 11.85], [10.117, 4.784, 8.335], [3.852, 3.66, 6.622], [1.049, 8.034, 7.677], [3.429, 7.941, 12.463], [8.272, 7.332, 5.61], [5.706, 0.946, 8.18], [7.206, 2.077, 9.986], [0.266, 10.133, 9.255], [5.2, 6.271, 7.236], [8.322, 10.027, 5.415], [3.523, 3.583, 8.182], [0.546, 1.062, 10.021], [6.478, 4.628, 15.236], [0.233, 3.897, 12.384], [8.729, 8.84, 11.861], [2.605, 4.09, 5.71], [10.39, 8.672, 8.613], [0.98, 0.768, 11.572], [8.107, 3.106, 12.371], [8.294, 2.084, 11.192], [7.421, 9.766, 11.513], [0.876, 4.672, 11.132], [1.323, 4.971, 6.084], [8.034, 4.657, 5.807], [4.728, 7.453, 6.231], [4.507, 6.543, 8.684], [7.152, 0.854, 8.931], [3.943, 8.838, 6.526], [2.428, 7.647, 10.082], [4.949, 4.838, 6.532], [10.258, 4.815, 9.936], [9.481, 3.463, 7.631], [6.614, 1.457, 5.734], [8.233, 0.871, 7.712], [0.058, 4.29, 5.345], [7.232, 10.015, 9.928], [7.815, 3.678, 15.046], [3.821, 7.864, 9.292], [1.112, 4.947, 7.712], [1.286, 8.006, 6.065], [9.649, 1.883, 10.307], [3.719, 2.056, 10.511], [4.82, 10.1, 6.1], [6.773, 6.34, 7.498], [8.108, 0.631, 12.148], [9.974, 7.684, 9.81], [9.26, 3.594, 6.014], [5.319, 1.043, 6.59], [2.784, 2.895, 9.475], [3.808, 10.411, 11.999], [4.068, 1.551, 12.052], [9.29, 6.03, 7.695], [9.034, 8.709, 5.986], [0.013, 8.662, 5.337], [8.076, 6.075, 6.614], [2.578, 8.879, 5.676], [1.52, 6.485, 5.587], [8.101, 0.973, 6.089], [6.159, 9.085, 12.386], [2.093, 7.454, 11.652], [9.734, 7.612, 11.387], [0.681, 8.267, 12.042], [3.565, 8.89, 8.105], [4.25, 2.17, 6.194], [4.845, 8.519, 10.35], [5.202, 0.625, 15.362], [7.024, 5.546, 22.957], [2.908, 0.928, 19.695], [4.312, 5.783, 23.057], [4.686, 9.223, 19.421], [5.333, 3.48, 14.947], [10.116, 9.072, 14.885], [7.693, 2.308, 17.913], [4.428, 1.88, 23.096], [8.336, 0.431, 23.099], [10.393, 4.077, 18.521], [2.484, 2.51, 17.725], [9.592, 9.131, 19.263], [3.058, 9.17, 18.043], [7.093, 7.473, 22.27], [1.53, 3.739, 21.488], [5.39, 7.496, 23.49], [0.11, 3.663, 23.076], [3.307, 5.278, 17.549], [3.116, 2.097, 13.268], [9.74, 7.396, 16.085], [0.235, 9.119, 17.433], [4.152, 9.593, 16.086], [8.43, 1.445, 20.697], [1.802, 3.645, 15.45], [9.686, 9.253, 22.892], [2.639, 6.811, 20.014], [4.102, 5.62, 19.347], [10.444, 1.412, 17.558], [9.161, 2.506, 19.083], [8.152, 8.231, 23.663], [8.439, 6.356, 21.126], [9.302, 5.283, 22.651], [5.819, 2.13, 21.663], [1.559, 4.428, 17.265], [2.842, 2.289, 22.015], [5.022, 5.57, 21.242], [10.336, 1.164, 14.465], [2.458, 5.195, 22.494], [3.107, 0.172, 23.256], [8.611, 9.186, 21.182], [6.514, 4.051, 21.509], [5.278, 7.306, 19.066], [3.405, 9.43, 20.984], [2.722, 4.008, 19.844], [10.385, 6.943, 23.136], [4.301, 9.11, 22.726], [9.619, 0.138, 16.183], [6.64, 0.747, 17.379], [4.759, 3.83, 23.571], [5.62, 0.19, 23.217], [8.147, 3.47, 22.555], [7.787, 0.666, 15.63], [0.614, 10.317, 19.718], [9.492, 5.756, 19.371], [5.617, 9.374, 17.468], [9.513, 1.975, 22.433], [8.209, 4.151, 19.959], [0.334, 0.525, 23.044], [5.393, 3.894, 19.62], [4.036, 2.487, 19.16], [6.956, 0.29, 21.591], [1.731, 0.494, 18.026], [8.613, 7.164, 18.158], [3.005, 7.523, 22.952], [1.815, 0.393, 21.523], [9.138, 6.301, 11.936], [1.422, 7.0, 21.745], [5.927, 8.944, 21.323], [0.396, 2.135, 20.876], [0.199, 5.266, 21.066], [0.964, 8.969, 21.859], [5.898, 0.356, 19.584], [6.622, 7.319, 17.313], [1.164, 2.631, 13.739], [8.333, 10.09, 17.985], [6.791, 1.976, 14.119], [0.128, 7.472, 19.826], [5.6, 1.72, 12.409], [0.654, 6.304, 17.372], [6.276, 5.417, 16.613], [10.295, 10.147, 13.013], [4.791, 8.1, 15.086], [6.722, 5.685, 13.975], [7.814, 7.834, 15.639], [1.654, 7.676, 18.448], [3.709, 2.305, 15.731], [9.924, 5.942, 14.892], [4.934, 1.9, 17.515], [6.44, 7.576, 14.257], [2.506, 0.37, 16.081], [8.786, 4.904, 13.465]]}, "structure_after_r2SCAN": {"cell_angstrom": [10.5, 10.5, 29.0], "elements": "O O O Si O O Si Si O O O O O O Si O O Si Si O O O Si O O Si Si Si Si O O O Si Si O O O O O O O O O Si O Si O O O O O O Si Si Si O Si O Si O Si O O Si O Si Si O O O O O O O Hf Hf O O O Hf O O O Hf O Hf Hf O O O O Hf O Hf O O Hf O Hf O Hf O O Hf O Hf O O O O O O Hf O O O O Hf Hf Hf O O O O O Hf O Hf O O O Hf Hf Hf O O Hf O Hf O O O O O Yb Yb O Yb O O O O Yb O O O Mg Yb O O Mg O Yb", "tags": "0101010001001100011110011111000000101000011100110011001110000000111100112121111221111222211111112111122221221222211122112221111212112112212211211111111111111111111", "positions_angstrom": [[1.491, 1.993, 8.959], [2.23, 3.972, 10.474], [9.067, 2.102, 5.453], [4.571, 8.985, 11.905], [9.126, 8.83, 7.611], [1.587, 5.978, 11.798], [10.117, 4.784, 8.335], [3.852, 3.66, 6.622], [1.049, 8.034, 7.677], [3.406, 7.938, 12.452], [8.272, 7.332, 5.61], [5.706, 0.946, 8.18], [7.268, 2.124, 9.913], [0.282, 10.113, 9.291], [5.2, 6.271, 7.236], [8.322, 10.027, 5.415], [3.523, 3.583, 8.182], [0.591, 1.066, 9.999], [6.64, 4.843, 15.064], [0.272, 3.908, 12.339], [8.748, 8.864, 11.808], [2.605, 4.09, 5.71], [10.39, 8.672, 8.613], [1.128, 0.853, 11.526], [8.176, 3.183, 12.277], [8.336, 2.123, 11.131], [7.451, 9.815, 11.484], [0.924, 4.675, 11.094], [1.323, 4.971, 6.084], [8.034, 4.657, 5.807], [4.728, 7.453, 6.231], [4.507, 6.543, 8.684], [7.152, 0.854, 8.931], [3.943, 8.838, 6.526], [2.424, 7.656, 10.053], [4.949, 4.838, 6.532], [10.296, 4.796, 9.92], [9.481, 3.463, 7.631], [6.614, 1.457, 5.734], [8.233, 0.871, 7.712], [0.058, 4.29, 5.345], [7.241, 10.027, 9.901], [7.951, 3.839, 14.971], [3.835, 7.87, 9.301], [1.112, 4.947, 7.712], [1.286, 8.006, 6.065], [9.698, 1.872, 10.282], [3.813, 1.988, 10.399], [4.82, 10.1, 6.1], [6.773, 6.34, 7.498], [8.213, 0.663, 12.079], [9.965, 7.664, 9.773], [9.26, 3.594, 6.014], [5.319, 1.043, 6.59], [2.817, 2.86, 9.462], [3.892, 10.408, 12.019], [4.263, 1.523, 11.922], [9.29, 6.03, 7.695], [9.034, 8.709, 5.986], [0.013, 8.662, 5.337], [8.076, 6.075, 6.614], [2.578, 8.879, 5.676], [1.52, 6.485, 5.587], [8.101, 0.973, 6.089], [6.234, 9.081, 12.33], [2.091, 7.47, 11.623], [9.74, 7.628, 11.349], [0.683, 8.291, 11.971], [3.565, 8.89, 8.105], [4.25, 2.17, 6.194], [4.849, 8.498, 10.382], [5.386, 0.87, 14.992], [7.379, 5.818, 22.577], [3.251, 1.188, 19.333], [4.667, 6.055, 22.677], [5.0, 9.473, 19.07], [5.497, 3.733, 14.686], [10.375, 9.24, 14.682], [8.045, 2.486, 17.636], [4.783, 2.152, 22.716], [8.691, 0.703, 22.719], [10.742, 4.324, 18.161], [2.766, 2.777, 17.403], [9.967, 9.386, 18.956], [3.363, 9.445, 17.712], [7.448, 7.745, 21.89], [1.885, 4.011, 21.108], [5.745, 7.768, 23.11], [0.464, 3.935, 22.696], [3.591, 5.498, 17.198], [3.413, 2.224, 13.115], [10.011, 7.57, 15.823], [0.566, 9.376, 17.15], [4.406, 9.841, 15.737], [8.784, 1.704, 20.337], [2.016, 3.795, 15.118], [10.041, 9.526, 22.512], [2.999, 7.086, 19.639], [4.447, 5.879, 18.961], [10.726, 1.619, 17.251], [9.535, 2.766, 18.754], [8.507, 8.503, 23.283], [8.794, 6.628, 20.746], [9.657, 5.555, 22.271], [6.174, 2.402, 21.283], [1.841, 4.678, 16.88], [3.197, 2.562, 21.635], [5.377, 5.842, 20.862], [10.456, 1.296, 14.238], [2.813, 5.468, 22.114], [3.462, 0.444, 22.876], [8.966, 9.459, 20.802], [6.869, 4.324, 21.129], [5.598, 7.576, 18.74], [3.748, 9.711, 20.621], [3.072, 4.301, 19.493], [10.74, 7.215, 22.756], [4.656, 9.382, 22.346], [9.84, 0.322, 15.956], [6.928, 0.976, 17.17], [5.114, 4.102, 23.191], [5.975, 0.463, 22.837], [8.502, 3.742, 22.175], [7.996, 0.832, 15.386], [0.947, 10.615, 19.394], [9.867, 6.001, 19.02], [5.892, 9.608, 17.1], [9.868, 2.247, 22.053], [8.58, 4.413, 19.597], [0.689, 0.797, 22.664], [5.72, 4.148, 19.256], [4.332, 2.772, 18.815], [7.311, 0.562, 21.211], [2.038, 0.753, 17.696], [8.956, 7.364, 17.798], [3.36, 7.795, 22.572], [2.17, 0.666, 21.143], [9.162, 6.305, 11.868], [1.776, 7.273, 21.365], [6.281, 9.216, 20.943], [0.729, 2.441, 20.489], [0.56, 5.535, 20.694], [1.318, 9.242, 21.479], [6.252, 0.584, 19.229], [6.968, 7.617, 17.025], [1.396, 2.609, 13.501], [8.613, 10.233, 17.693], [6.934, 2.14, 13.947], [0.475, 7.734, 19.488], [5.824, 1.622, 12.171], [0.977, 6.563, 17.081], [6.44, 5.716, 16.401], [10.327, 10.235, 12.844], [4.994, 8.39, 14.663], [6.945, 5.833, 13.781], [8.103, 8.01, 15.307], [1.993, 7.937, 18.101], [3.933, 2.536, 15.433], [10.208, 6.062, 14.713], [5.228, 2.116, 17.195], [6.685, 7.719, 13.985], [2.745, 0.609, 15.754], [8.989, 4.93, 13.416]]}, "run_times": ["melt and quench of 2 cells with the learned potential PET-MAD, 64 runs (163 atoms): 2,110 to 5,695 s each on 4 vCPUs (AMD EPYC, Intel Xeon).", "r²SCAN relaxation in VASP, 128 runs (163 atoms): 940 to 15,876 s each on 16 vCPUs (AMD EPYC, Intel Xeon).", "HSE06 single point in VASP, 4 runs (163 atoms): 1,570 to 2,206 s each on 16 vCPUs (AMD EPYC)."]}